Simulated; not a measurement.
{"formula": "Sc3MnC4", "space_group": "Immm", "property": "band gap", "method": {"name": "HSE06, without phonons or spin–orbit coupling", "program": "dft", "known_error": "In our tests HSE06 closed several narrow gaps, of up to 0.3 eV, and an optical one of 0.75 eV. A zero can also be false where the real crystal has a lower symmetry."}, "notes": ["The remaining notes are on the crystal's structure and ground state.", "r²SCAN can give a metal moments that are too large, or that the real one lacks, and can choose the wrong order."], "structure": {"cell": {"a": 3.437, "b": 4.413, "c": 12.042}, "sites": [["Sc", "2a", 0, 0, 0], ["Sc", "4j", 0.5, 0, 0.3096], ["Mn", "2c", 0.5, 0.5, 0], ["C", "8l", 0, 0.3346, 0.3749]], "relaxed_in": "r²SCAN", "starting_structure": "a calculated one, made by putting other elements into a structure from the Materials Project or the Crystallography Open Database and relaxing it with the learned potential PET-OMat"}, "values": {"band_gap_eV": 0.0}, "ground_state": {"method": "r²SCAN", "program": "dft", "energy_above_hull_meV_per_atom": 0, "band_gap_eV": 0.0, "magnetic_order": "antiferromagnetic"}, "run_times": {"this_property": ["HSE06 single point with band energies (16 atoms, 108 k-points, bands at 10 k-points, spin-polarised): 11 min on 16 vCPUs (AMD EPYC).", "HSE06 single point (16 atoms, 108 k-points, spin-polarised): 3.7 min on 16 vCPUs (AMD EPYC).", "Together these used 3.9 vCPU-hours."]}}